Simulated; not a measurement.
{"formula": "PtIrTe3", "space_group": "R-3m", "property": "band gap", "method": {"name": "HSE06, without phonons or spin–orbit coupling", "program": "dft", "known_error": "In our tests HSE06 closed several narrow gaps, of up to 0.3 eV, and an optical one of 0.75 eV. A zero can also be false where the real crystal has a lower symmetry."}, "notes": ["The calculation keeps the crystal's symmetry, so it could miss a gap that needs orbitals or charges to order, or atoms to pair."], "values": {"band_gap_eV": 0.0, "band_gap_with_spin_orbit_eV": null}, "structure": {"cell": {"a": 3.957, "c": 52.518}, "sites": [["Pt", "6c", 0, 0, 0.1527], ["Ir", "6c", 0, 0, 0.0514], ["Te", "6c", 0, 0, 0.2564], ["Te", "6c", 0, 0, 0.3586], ["Te", "6c", 0, 0, 0.4623]], "relaxed_in": "r²SCAN+rVV10", "starting_structure": "a calculated one, made by putting other elements into a structure from the Materials Project or the Crystallography Open Database and relaxing it with the learned potential PET-OMat"}, "ground_state": {"method": "r²SCAN+rVV10", "program": "dft", "energy_above_hull_meV_per_atom": 50, "band_gap_eV": 0.0, "band_gap_with_spin_orbit_eV": 0.0, "magnetic_order": "none"}, "notes_on_the_results": {"notes": ["HSE06 with spin–orbit coupling wasn't run, since so plain a metal would have no gap with it either."]}, "run_times": {"this_property": ["HSE06 single point with band energies (10 atoms, 100 k-points, bands at 7 k-points): 41 s on 16 vCPUs (AMD EPYC).", "HSE06 single point (10 atoms, 100 k-points): 24 s on 16 vCPUs (AMD EPYC).", "Together these used 17 vCPU-minutes."]}}